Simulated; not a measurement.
{"formula": "Sr2SnO4", "space_group": "Cmce", "property": "orbital make-up of the electronic states", "method": {"name": "r²SCAN, with Löwdin's projections of the states", "program": "our DFT code", "known_error": "In our tests on 61 crystals, our DFT code and VASP agreed within 0.05 eV on a centre and 1 point on a share nine times in ten, but another choice of orbitals often changes a share by 10 to 60% of itself, and typically moves a centre by 0.1 eV, or by 0.3 for an early metal's d and 0.7 for a metal's p."}, "notes": ["Our DFT code projects the states on free atoms' orbitals, made orthogonal by Löwdin's method, and our own script averages over energy, so counts and shares are approximate.", "A shell's centre is the mean energy of the middle 80% of its filled states, over all its element's atoms, and its marks are the means around their 10% and 90% points. Its count includes its share of the bonds, so a formally empty shell has one too.", "What a shell has below the lowest energy that is counted, as in the 2s bands of N, O and F, is left out, so its count can be short.", "Energies are from the valence-band top, and states are counted down to −12 eV, or −17 for Sn 5s. A shell may have gaps between its marks, so its centre is a mean and needn't be a level. Weight in a distant band can pull a mark far out, and the centre too.", "The shares of the highest filled and the lowest empty state are means over any states that are degenerate with them. Those within 0.3 eV can differ, since a flatter band nearby can outweigh that state.", "The empty d shell of Sr is projected on for the shares, and not for the counts.", "The d shell of Sr is wide enough to take in part of the neighbours' states, so its weight in the filled states can be too high.", "These states are calculated without spin–orbit coupling, which would split Sn 5p.", "The remaining notes are on the crystal's structure and ground state.", "The gap in r²SCAN is typically 20 to 30% too narrow, by our tests."], "caution": "Some of these results are doubtful; see the notes after them.", "values": {"filled_shells": {"Sn 5s": {"electrons_per_atom": 0.6, "centre_eV": -6.17, "lower_mark_eV": -9.2, "upper_mark_eV": -3.4}, "Sn 5p": {"electrons_per_atom": 0.9, "centre_eV": -3.37, "lower_mark_eV": -5.4, "upper_mark_eV": -1.7}, "O 2p": {"electrons_per_atom": 5.2, "centre_eV": -1.36, "lower_mark_eV": -3.9, "upper_mark_eV": -0.3}}, "shares_within_0.3_eV_of_the_valence_band_top_percent": {"O 2p": 94, "Sr 4d": 4, "the rest": 2}, "shares_within_0.3_eV_of_the_conduction_band_bottom_percent": {"Sn 5s": 24, "O 2p": 17, "Sr 4d": 1, "the rest": 58}, "shares_of_the_highest_filled_state_percent": {"O 2p": 97, "Sr 4d": 2, "the rest": 1}, "shares_of_the_lowest_empty_state_percent": {"Sn 5s": 22, "O 2p": 15, "the rest": 63}}, "structure": {"cell": {"a": 5.718, "b": 12.535, "c": 5.807}, "sites": [["Sr", "8f", 0, 0.1469, 0.4873], ["Sn", "4a", 0, 0, 0], ["O", "8e", 0.25, 0.4833, 0.25], ["O", "8f", 0, 0.1628, 0.0468]], "relaxed_in": "r²SCAN", "starting_structure": "a calculated one from the Materials Project"}, "ground_state": {"method": "r²SCAN", "program": "our DFT code", "energy_above_hull_meV_per_atom": 0, "magnetic_order": "none"}, "notes_on_the_results": {"notes": ["The rest of the states lies in shells that aren't named, such as most elements' outer s, or in no orbital, as between the atoms. At the conduction-band bottom it is so large that the named shells are a poor description. Most metals' empty p shells aren't projected on, so their neighbours' counts and shares take in part of that weight."]}, "run_times": {"this_property": ["Our DFT code, r²SCAN single point with density of states, 2 runs (14 atoms, 5×5×5 k-mesh, 1,210-point k-mesh for the density of states): 15 to 27 s each on 16 vCPUs.", "Of these, the runs added for the analysis of the shells used 7.2 vCPU-minutes.", "Of these, the runs added for the analysis of the band edges used 4.0 vCPU-minutes."]}}